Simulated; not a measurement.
{"formula": "MgCo5Al4", "space_group": "P4/mmm", "property": "altermagnetism and spin splitting", "method": {"name": "r²SCAN", "program": "dft", "known_error": "Its classing of a given order agreed with a second analysis for all 137 antiferromagnets in our tests, so it is as sure as the calculated order and structure."}, "notes": ["The remaining notes are on the crystal's structure and ground state.", "r²SCAN puts the magnetic metals Cr, Fe and Co too low in energy beside many of their compounds, so one that has been made can seem unstable, most of all where that element is among its competing phases."], "caution": "The crystal's structure or ground state is in some doubt; see the notes after the results.", "structure": {"cell": {"a": 2.857, "c": 14.35}, "sites": [["Mg", "1a", 0, 0, 0], ["Co", "1d", 0.5, 0.5, 0.5], ["Co", "2h", 0.5, 0.5, 0.1132], ["Co", "2h", 0.5, 0.5, 0.3053], ["Al", "2g", 0, 0, 0.2046], ["Al", "2g", 0, 0, 0.4017]], "relaxed_in": "r²SCAN", "starting_structure": "a calculated one from the Alexandria database"}, "values": {"is_altermagnet": false, "largest_spin_moment_within_a_sphere_μB": 0.58}, "ground_state": {"method": "r²SCAN", "program": "dft", "energy_above_hull_meV_per_atom": 65, "magnetic_order": "antiferromagnetic"}, "notes_on_the_results": {"notes": ["In the calculated order, spins are opposed in all of the Co1–Co3 pairs at 2.79 Å and in half of the Co1–Co1 pairs at 2.86 Å. An element's sites are numbered as they come in the structure. The real crystal's pattern can be another.", "It isn't an altermagnet, since a translation takes one spin's atoms to the other's, which makes the two spins' bands the same at every k-point. None of the orders that were searched is one.", "The remaining notes are on the crystal's structure and ground state.", "DFT often gives a metal weak moments that the real one lacks, so this one's may not be real.", "In its magnetic order, a distortion strains the crystal by up to 0.7%, which is averaged out in the structure that is given."]}}